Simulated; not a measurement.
{"formula": "Ba4Au3Ge20", "space_group": "Pm-3n", "property": "relaxed structure and ground state", "method": {"name": "r²SCANh", "program": "dft", "in_general": "The crystal is relaxed with density functional theory in a plane-wave PAW code, using r²SCANh, a hybrid of r²SCAN with a tenth of exact exchange, with spin. DFT starts from a learned potential's guess (PET-MAD or PET-OMat) where that lies near the starting structure, and from the starting structure too where the guess goes far. A few collinear magnetic orders are tried wherever a moment survives, and the relaxation keeps the starting symmetry unless such an order lowers it. All this is at 0 K, for perfectly ordered crystals, without zero-point energy, spin–orbit coupling, a Hubbard U or long-range dispersion forces. Here r²SCAN relaxes each crystal first and searches its magnetic orders. r²SCANh then relaxes it again on a coarser k-mesh, and its energy is corrected to the usual mesh by the change that r²SCAN shows between the two. That leaves an error of about 2 meV per atom in an insulator, and up to 20 in a metal. Where both functionals give a crystal no moments and a gap of over 0.15 eV, and r²SCAN shows that the coarser mesh displaces its structure, that is corrected in the same way."}, "notes": ["r²SCANh began from r²SCAN's result, and ran on a coarser k-mesh. Its energy is corrected to the usual mesh by the change that r²SCAN shows between the two, which in a metal leaves it uncertain by 5 to 20 meV per atom."], "values": {"volume_Å3_per_atom": 23.42, "density_g_per_cm3": 6.81, "formation_energy_eV_per_atom": -0.364, "band_gap_eV": 0.0, "magnetic_order": "none"}, "structure": {"cell": {"a": 10.814}, "sites": [["Ba", "2a", 0, 0, 0], ["Ba", "6c", 0.25, 0, 0.5], ["Au", "6d", 0.25, 0.5, 0], ["Ge", "16i", 0.1836, 0.1836, 0.1836], ["Ge", "24k", 0, 0.1171, 0.308]], "relaxed_in": "r²SCANh", "starting_structure": "a calculated one from the Materials Project", "before_relaxation": {"space_group": "Pm-3n", "cell": {"a": 11.004}, "sites": [["Ba", "2a", 0, 0, 0], ["Ba", "6c", 0.25, 0, 0.5], ["Au", "6d", 0.25, 0.5, 0], ["Ge", "16i", 0.1831, 0.1831, 0.1831], ["Ge", "24k", 0, 0.1167, 0.3086]]}}, "notes_on_the_results": {"notes": ["Relaxed Ba₄Au₃Ge₂₀: space group Pm-3n, 54 atoms in the primitive cell, 23.42 Å³ per atom, 6.81 g/cm³", "Neighbours: Ba1 has 20 Ge (8 at 3.44 and 12 at 3.56 Å). Ba2 has 20 Ge (8 at 3.64, 8 at 4.02 and 4 at 4.19 Å) and 4 Au at 3.82 Å. Au has 4 Ge at 2.53 Å and 4 Ba at 3.82 Å. Ge1 has 4 Ge (1 at 2.49 and 3 at 2.50 Å), 4 Ba (1 at 3.44 and 3 at 4.02 Å) and 3 Au at 4.02 Å [9 more Ge at 3.97 to 4.04 Å]. Ge2 has 3 Ge (2 at 2.50 and 1 at 2.53 Å), 1 Au at 2.53 Å and 4 Ba (1 at 3.56, 2 at 3.64 and 1 at 4.19 Å) [11 more Ge at 4.04 to 4.15 Å].", "Formation energy: −0.364 eV per atom, from bcc Ba (space group Im-3m), fcc Au (space group Fm-3m) and Ge (space group Fd-3m).", "Magnetism: no moments.", "r²SCAN had relaxed the crystal to 23.58 Å³ per atom.", "Band gap (r²SCANh): none, so it is a metal."]}, "run_times": {"this_calculation": ["The learned potential PET-MAD, first guess at the structure, which DFT may not use (54 atoms): 13 s on 4 vCPUs (AMD EPYC).", "r²SCAN single point, 3 runs (54 atoms): from 27 s to 42 s (both of those: 5×5×5 k-mesh) on 16 vCPUs (Intel Xeon), summing to 1.7 min.", "r²SCAN single point (54 atoms, 4 k-points): 21 s on 4 vCPUs (AMD EPYC).", "r²SCAN relaxation (54 atoms, 32 k-points, 3 steps): 24 s on 16 vCPUs (AMD EPYC).", "r²SCANh relaxation (54 atoms, 4 k-points, 3 steps): 12 min on 32 vCPUs (AMD EPYC).", "Together these used 7.0 vCPU-hours."]}}